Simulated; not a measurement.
{"formula": "Cs2Rb2HgSb2", "space_group": "R-3m", "property": "Bader charges", "method": {"name": "r²SCAN+rVV10, with Bader's analysis of the density", "program": "our DFT code", "known_error": "In our tests on over 100 crystals, our DFT code's and VASP's mean charges of an element differed by 0.01 e in the median, and by about 0.3 e at most, in perchlorates, where our DFT code's match a calculation with all the electrons."}, "notes": ["A Bader charge is not an oxidation state: in a salt it's usually smaller, and in an alloy it also counts how the atoms share the space.", "Our own script averages the atoms' charges, and gives any maximum of the density on a bond between two like atoms of a non-metal or metalloid to those atoms.", "The values leave out spin–orbit coupling.", "The remaining notes are on the crystal's structure and ground state.", "Without spin–orbit coupling, a narrow gap in r²SCAN+rVV10 of a compound of Sb, Te, Hg or Tl can be too wide as well as too narrow."], "values": {"mean_charges_e": {"Cs": 0.69, "Rb": 0.75, "Hg": -0.53, "Sb": -1.17}, "mean_basin_volumes_Å3": {"Cs": 45.4, "Rb": 35.9, "Hg": 46.0, "Sb": 64.0}}, "structure": {"cell": {"a": 6.261, "c": 31.573}, "sites": [["Cs", "6c", 0, 0, 0.205], ["Rb", "6c", 0, 0, 0.3782], ["Hg", "3a", 0, 0, 0], ["Sb", "6c", 0, 0, 0.0841]], "relaxed_in": "r²SCAN+rVV10", "starting_structure": "a calculated one from the Open Quantum Materials Database"}, "ground_state": {"method": "r²SCAN+rVV10", "program": "our DFT code", "energy_above_hull_meV_per_atom": 5, "magnetic_order": "none"}, "notes_on_the_results": {"notes": ["The basins leave out 6% of the cell, where the density is under 0.001 electrons per bohr³."]}, "run_times": {"this_property": ["Our DFT code, r²SCAN+rVV10 single point with Bader charges (7 atoms, 108 k-points): 37 s on 4 vCPUs (Intel Xeon)."]}}